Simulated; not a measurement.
{"formula": "Cs3AtO4", "space_group": "Imm2", "property": "spin–orbit splittings at the band edges", "method": {"name": "r²SCAN with spin–orbit coupling", "program": "dft", "known_error": "In our tests on 11 semiconductors with no atom heavier than tellurium, r²SCAN's split-off energies were typically 5% under the measured ones (in Carrier and Wei, arXiv:cond-mat/0403409), while its gaps are usually too narrow, and its spin splittings have had only one test against measurement (Sakano et al., arXiv:1205.3005)."}, "notes": ["The bands, and so the gap, were made self-consistent with spin–orbit coupling, with no atom moved.", "Coordinates of k are in the reciprocal axes of the conventional cell.", "The remaining notes are on the crystal's structure and ground state.", "Nearly all the compounds of At from which the hull is built are copies of like elements' compounds, so a missing competing phase is likelier than usual.", "Spin–orbit coupling, left out unless a result names it, is strong in At. In our r²SCAN tests it raised four astatides' formation energies by 0.2 eV per At atom, lowered KAtF₄'s by as much, and narrowed the astatides' gaps by up to 0.9 eV.", "The gap in r²SCAN+rVV10 is typically 20 to 30% too narrow, by our tests.", "With spin–orbit coupling a gap in r²SCAN+rVV10 is usually too narrow, so it needn't be nearer the real one than the gap without."], "values": {"r²SCAN_gap_without_the_coupling_eV": 2.4, "r²SCAN_gap_with_the_coupling_eV": 2.25, "valence_top_at": "near k = (0.48, 0.52, 0)", "conduction_bottom_at": "near k = (0.48, 0.01, 0)", "valence_spin_splitting_meV": 7, "valence_spin_splitting_coefficient_α_eV_Å": 0.24, "conduction_spin_splitting_meV": 76}, "structure": {"cell": {"a": 6.486, "b": 9.969, "c": 6.239}, "sites": [["Cs", "2a", 0, 0, 0], ["Cs", "4d", 0, 0.2473, 0.4685], ["At", "2b", 0, 0.5, 0.9679], ["O", "4c", 0.2688, 0, 0.6655], ["O", "4d", 0, 0.2939, 0.9464]], "relaxed_in": "r²SCAN+rVV10", "starting_structure": "a guess, made by putting other elements into another crystal's structure, with its cell estimated from like compounds, by learned potentials and a fit to DFT's volumes"}, "ground_state": {"method": "r²SCAN+rVV10", "program": "dft", "energy_above_hull_meV_per_atom": 33, "magnetic_order": "none"}, "notes_on_the_results": {"notes": ["Without the coupling, neither edge is a threefold level that lies clear of the other bands, so no split-off energy is given.", "Spins at the valence edge: the band's two branches lie 7.0 meV apart. The edge lies 0.024 Å⁻¹ from the zone-boundary point k = (0.5, 0.5, 0), where time reversal makes them meet, and 1.8 meV higher than the band there. Near that point they part by 2αk, with a linear coefficient α of 0.24 eV Å roughly along [0 1 0] and next to nothing across it. The edge's offset is partly in a direction with less splitting, and parts the levels only as 0.015 Å⁻¹ would at the largest α. The spins keep mostly to one axis, roughly along [1 0 0]. Their component along it makes up 98% of their squared length, with each direction of k weighted by its splitting squared. Rashba's pattern makes up 61% of the spins' squared length, with the same weights.", "Spins at the conduction edge: the band's two branches lie 76 meV apart, with their spins along [0 1 0]. The edge is a valley away from the k-points at which time reversal makes them meet, so it has no linear coefficient. Of such points the band comes nearest to the edge at the zone-boundary point k = (0.5, 0.5, 0), 39 meV higher, near which its branches part by 2αk, with α of 0.39 eV Å roughly along [2 −1 0] and next to nothing across it."]}, "run_times": {"this_property": ["r²SCAN single point, 2 runs (8 atoms): 12 s (48 k-points) and 30 s (200 k-points) on 4 vCPUs (Intel Xeon).", "r²SCAN single point with band energies, 3 runs (8 atoms, 48 k-points): from 13 s (bands at 11 k-points) to 32 s (bands at 45 k-points) on 4 vCPUs (Intel Xeon), summing to 65 s.", "r²SCAN+SOC single point with band energies (8 atoms, 48 k-points, with a search for the band edges over many further k-points): 2.6 min on 16 vCPUs (Intel Xeon).", "Together these used 49 vCPU-minutes."]}}